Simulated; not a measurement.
{"material": "amorphous In₅₇Ge₂₂Sn₁₃Si₈ oxide", "nominal_atomic_percent": {"Ge": 8.1, "In": 20.99, "O": 63.17, "Si": 2.95, "Sn": 4.79}, "how_its_cells_were_made": "The learned potential PET-MAD-S 1.6 cooled 6 melts of about 101 atoms (starting temperature 3100 to 3800 K) at 69 to 84 K/ps, with its pressure corrected to DFT's, to 45% of their starting temperature, and then to 300 K in a few ps. VASP, in r²SCAN+rVV10 without spin, then relaxed each glass's atoms and volume at 0 K. Springs kept the hot anions from pairing. So fast a quench leaves more disorder than a real glass has, and the composition may really crystallise or unmix.", "cells": 6, "density": {"method": "The volume that VASP's r²SCAN+rVV10 gave after the learned potential's quench.", "known_error": "It was 4% from the measured density (root mean square) in 45 oxide glasses and dense films.", "g_per_cm3": 5.95}, "thermal_conductivity": {"method": "Calculated by the harmonic theory of Allen and Feldman, in r²SCAN+rVV10 without spin, by our plane-wave PAW DFT code. That relaxed each cell's atoms again at its volume, to 0.003 eV/Å, and found its force constants by perturbation theory, at 500 eV and Γ. They were interpolated to 4×4×4 wavevectors, with the long-ranged forces of the Born charges. A mode's diffusivity sums its couplings to the others by the heat flux, and we gave that sum's delta function a Gaussian's standard deviation of 1 to 1.1 meV, which is four spacings of the lower half of the modes. The modes have Bose–Einstein statistics, and the structure is frozen at every temperature. Anharmonicity, the long free paths of sound waves, any electrons' heat and a film's interfaces are left out.", "known_error": "It usually reads low, and it failed its check on films. For about 55 bulk oxide glasses at room temperature, it gave a median 0.8 of the measured value, and 0.65 to 1.1 for eight in ten. About a quarter of those were measured as diffusivities, which we multiplied by our own heat capacities. For 19 oxide and nitride films the median was 0.8 too, but that range was 0.5 to 1.6, and it predicted the changes between one laboratory's films no better than assuming none. In–Zn and In–Ga–Zn oxides read 0.45 to 0.75, and no oxide of Hf or Zr could be checked. Other temperatures are nearly unchecked, and the cold values can be much lower still, as Si₃N₄'s was at 100 K.", "numerical_tests": "In tests on three to fourteen oxide cells each, other k-points, a higher cutoff or HSE06 moved the value at 300 K by under 2%. Twice the atoms moved Al₂O₃'s by 2%, and SiO₂'s by −1 ± 8%. VASP's force constants, with our own sum, agreed within 3% in two cells.", "at_300_k_w_per_m_k": 0.68, "its_standard_error_over_the_cells": 0.007, "by_cell_at_300_k_w_per_m_k": {"1": 0.675, "2": 0.689, "3": 0.661, "4": 0.685, "5": 0.704, "6": 0.665}, "thermal_diffusivity_at_300_k_mm2_per_s": 0.286, "by_temperature_w_per_m_k": {"100 K": 0.394, "150 K": 0.512, "200 K": 0.59, "250 K": 0.643, "300 K": 0.68, "400 K": 0.725, "500 K": 0.75, "600 K": 0.764}}, "minimum_thermal_conductivity": {"method": "Cahill and Pohl's formula, for comparison, with the speeds of sound from Voigt's averages of VASP's r²SCAN+rVV10 elastic constants. For those a learned potential proposed how the ions follow a strain.", "known_error": "For about 75 oxides and nitrides, the value at 300 K was a median 1.0 times the measured one, and 0.7 to 1.6 for eight in ten. Such cells' Young's moduli average about a fifth under the measured ones, so the speeds are probably a tenth low.", "longitudinal_and_transverse_speeds_km_per_s": [4.98, 2.52], "at_300_k_w_per_m_k": 0.9, "at_high_temperature_w_per_m_k": 1.0}, "thermodynamics": {"method": "Our harmonic sums over the same r²SCAN+rVV10 modes of our DFT code, at constant volume.", "known_error": "They weren't checked against measurements. They leave out anharmonicity, expansion, the glass transition and the configurational entropy.", "heat_capacity_j_per_g_k": {"100 K": 0.174, "150 K": 0.255, "200 K": 0.317, "250 K": 0.364, "300 K": 0.399, "400 K": 0.446, "500 K": 0.473, "600 K": 0.49}, "vibrational_entropy_at_300_k_j_per_k_and_mole_of_atoms": 20.3, "zero_point_energy_mev_per_atom": 69.9}, "vibrations": {"method": "Our sums over the same harmonic r²SCAN+rVV10 modes and Allen–Feldman diffusivities of our DFT code, with the cells pooled. A participation ratio is 1 where all atoms share a mode's energy equally.", "known_error": "They weren't checked against measurements. In four cells of various glasses, VASP's wavenumbers agreed within about 5 cm⁻¹ (root mean square). So small a cell describes the lowest band poorly, and overstates a localised mode's participation ratio.", "columns": ["per cent of the modes", "their mean diffusivity in mm²/s", "per cent of the conductivity at 300 K", "their mean participation ratio at Γ", "per cent of the infrared intensity at Γ, by the Born charges of every cell"], "by_wavenumber_per_cm": {"0 to 100": [10.2, 0.526, 25.0, 0.25, 1.1], "100 to 200": [20.0, 0.373, 33.5, 0.35, 6.1], "200 to 300": [16.1, 0.246, 16.5, 0.37, 11.1], "300 to 400": [12.0, 0.192, 8.6, 0.29, 14.4], "400 to 500": [11.8, 0.203, 7.7, 0.25, 20.8], "500 to 600": [10.4, 0.19, 5.4, 0.22, 14.4], "600 to 700": [7.3, 0.119, 2.0, 0.12, 9.5], "700 to 800": [5.7, 0.083, 0.8, 0.07, 9.2], "800 to 900": [3.9, 0.054, 0.3, 0.05, 6.0], "900 to 1000": [1.7, 0.058, 0.1, 0.04, 4.8], "1000 to 1100": [0.7, 0.043, 0.0, 0.03, 2.5], "1100 to 1200": [0.1, 0.023, 0.0, 0.02, 0.3]}}, "dielectric_response": {"method": "Perturbation theory in r²SCAN+rVV10 by our DFT code, on a shifted 2×2×2 mesh, with the ions' part from the harmonic modes at Γ. One soft mode can dominate that part in a cell, so these are medians over every cell.", "known_error": "These weren't themselves checked against measurements. In 356 oxide cells both constants were a median 2% above those of a method in VASP, whose static constant erred by about 25% against measured oxides. That one was 1.6 to 1.8 times too high for five of nine films with much La or Zr, and only 0.4 to 0.6 of the four highest measured constants, those of Nb₂O₅, SrTa₂O₆, LaLuO₃ and a bismuth borate.", "electronic_dielectric_constant": 3.91, "static_dielectric_constant": 12.6, "mean_born_charges_e": {"Ge": 3.49, "In": 3.3, "O": -2.0, "Si": 3.27, "Sn": 3.91}}, "run_times": ["r²SCAN+rVV10 relaxation, perturbation theory with a field and Allen–Feldman sums in our DFT code, 6 runs (98 to 103 atoms): 543 to 826 s each on 16 vCPUs (AMD EPYC)."]}